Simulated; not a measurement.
{"formula": "Ca3Mg5Ag", "space_group": "P-62m", "property": "relaxed structure and formation energy", "method": {"name": "r²SCAN", "program": "dft", "known_error": "On alloys and other crystals with few anions or none in our tests, it missed measured formation enthalpies by 0.05 eV per atom and volumes by 1.5% on average. Its competing phases and elements may have used any of our builds. Put on one zero, their energies agreed within 0.13 meV per atom in nine of ten, but about one magnetic run in fifty ended in another state."}, "notes": ["A learned potential took the relaxation's first steps, and DFT finished it. No distortion of lower symmetry was looked for, except any that an order of spins or orbitals brings, so the crystal may be unstable against one.", "The hull is built from a list of measured and predicted phases of these elements, in the same method. Most of those were relaxed by a learned potential and then loosely by DFT, which in a few left the potential's cell as it was.", "In our tests the cohesive energies of 22 transition metals missed by 0.4 eV per atom on average, and a compound carries its elements' errors in proportion.", "The states at the Fermi level are averaged over about 0.1 eV.", "A label such as Mg1 counts that element's sites, in the structure's order.", "The formation energy is relative to fcc Ca, hcp Mg and fcc Ag.", "Our list of phases has no other structure of this formula, so none was compared."], "structure": {"cell": {"a": 8.071, "c": 4.452}, "sites": [["Ca", "3f", 0.3976, 0, 0], ["Mg", "2d", "1/3", "2/3", 0.5], ["Mg", "3g", 0.7689, 0, 0.5], ["Ag", "1a", 0, 0, 0]], "relaxed_in": "r²SCAN", "before_relaxation": {"source": "a calculated one from the Alexandria database", "space_group": "P-62m", "cell": {"a": 8.001, "c": 4.553}, "sites": [["Ca", "3f", 0.4002, 0, 0], ["Mg", "2d", "1/3", "2/3", 0.5], ["Mg", "3g", 0.7693, 0, 0.5], ["Ag", "1a", 0, 0, 0]]}}, "values": {"formation_energy_eV_per_atom": -0.096, "energy_above_hull_meV_per_atom": 80, "cohesive_energy_eV_per_atom": 2.06, "band_gap_eV": 0.0, "states_at_fermi_level_per_eV_per_atom": 0.71, "unenhanced_sommerfeld_coefficient_mJ_per_K2_per_mol_of_atoms": 1.68, "density_g_per_cm3": 2.31, "volume_Å3_per_atom": 27.9, "magnetic_order": "none", "dimensions_of_bonding": 3, "is_polar": false, "nearest_neighbours_Å": {"Mg–Ag": 2.9, "Mg–Mg": 3.18, "Ca–Ag": 3.21}, "neighbours": {"Ca": "1 Ag at 3.21 Å and 10 Mg (4 at 3.33, 4 at 3.57 and 2 at 3.73 Å)", "Mg1": "3 Mg at 3.18 Å and 6 Ca at 3.33 Å", "Mg2": "2 Ag at 2.90 Å, 4 Mg (2 at 3.18 and 2 at 3.23 Å) and 6 Ca (4 at 3.57 and 2 at 3.73 Å)", "Ag": "6 Mg at 2.90 Å and 3 Ca at 3.21 Å"}, "lowest_mixture_of_other_formulas": [{"formula": "CaMg2", "space_group": "P6_3/mmc", "share_of_atoms": 0.667, "formation_energy_eV_per_atom": -0.131, "structure_is_from": "the Materials Project"}, {"formula": "CaMgAg", "space_group": "Pnma", "share_of_atoms": 0.333, "formation_energy_eV_per_atom": -0.267, "structure_is_from": "OQMD"}], "energy_above_that_mixture_meV_per_atom": 80}, "notes_on_the_results": {"notes": ["No lower state came from starting with parallel or opposed spins."]}, "run_times": {"relaxation_and_ground_state": ["The learned potential PET-MAD, first guess at the structure, which DFT may not use (9 atoms): 11 s on 4 vCPUs (Intel Xeon).", "r²SCAN single point, 8 runs (9 atoms): from 11 s (396 k-points) to 33 s (200 k-points, spin-polarised, light settings) on 4 vCPUs (AMD EPYC), summing to 2.2 min.", "r²SCAN single point, 4 runs (18 atoms, spin-polarised, light settings): from 17 s (100 k-points) to 45 s (144 k-points) on 16 vCPUs (AMD EPYC), summing to 2.1 min.", "r²SCAN relaxation, 2 runs (9 atoms): 10 s (225 k-points, 4 steps) and 12 s (396 k-points, 5 steps) on 16 vCPUs (AMD EPYC).", "r²SCAN single point with band energies (9 atoms, 225 k-points, bands at 98 k-points): 12 s on 16 vCPUs (AMD EPYC).", "Together these used 53 vCPU-minutes."]}}